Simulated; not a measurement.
{"formula": "Y2As4O9", "space_group": "P-1", "property": "lattice thermal conductivity", "of": {"temperature_K": 300}, "method": {"name": "the phonons' Boltzmann equation with three-phonon, four-phonon and isotope scattering, and wave-like tunnelling between branches, on forces from r²SCAN", "program": "The DFT code, phono3py 4.13 and FourPhonon 1.3, with our own scripts for the force constants", "known_error": "In our tests near 300 K, some in PBEsol, crystals that were too anharmonic for this method or had imaginary modes came out at 0.3 to 4 times the measured value."}, "notes": ["The crystal is taken as perfectly ordered, and any mixing of its elements on one kind of site, as in a solid solution, would usually lower the conductivity, and greatly if their masses differ widely.", "An element's sites are numbered in the order in which the structure lists them.", "Wavevectors q are in the reciprocal axes of the conventional cell.", "The remaining notes are on the crystal's structure and ground state.", "The gap in r²SCAN is typically 20 to 30% too narrow, by our tests."], "caution": "Some of these results are doubtful; see the notes after them.", "values": {"conductivity_W_per_m_K": null}, "structure": {"cell": {"a": 6.7, "b": 7.444, "c": 9.613, "alpha": 95.73, "beta": 104.07, "gamma": 104.51}, "sites": [["Y", "2i", 0.2224, 0.0318, 0.409], ["Y", "2i", 0.2565, 0.5594, 0.3813], ["As", "2i", 0.1849, 0.2714, 0.0715], ["As", "2i", 0.2433, 0.4177, 0.7112], ["As", "2i", 0.3077, 0.8525, 0.7047], ["As", "2i", 0.3212, 0.743, 0.0846], ["O", "2i", 0.014, 0.729, 0.3332], ["O", "2i", 0.1001, 0.829, 0.0004], ["O", "2i", 0.1249, 0.6041, 0.645], ["O", "2i", 0.1274, 0.966, 0.6232], ["O", "2i", 0.1774, 0.5156, 0.1223], ["O", "2i", 0.2189, 0.247, 0.2528], ["O", "2i", 0.3427, 0.3743, 0.559], ["O", "2i", 0.3745, 0.8426, 0.2644], ["O", "2i", 0.4103, 0.8296, 0.5505]], "relaxed_in": "r²SCAN", "starting_structure": "a guess, made by putting other elements into another crystal's structure, and relaxing or resizing it with learned potentials"}, "ground_state": {"method": "r²SCAN", "program": "dft", "energy_above_hull_meV_per_atom": 8, "magnetic_order": "none"}, "notes_on_the_results": {"notes": ["The conductivity isn't settled, since at 300 K the calculated widths of its phonons are on average 9.0% of their frequencies, and we trust this perturbation theory only up to 8%. Without four-phonon scattering, whose calculated rates are unsure once they are so high, the mean width would be 3.3%. The fitted force constants give no imaginary phonon.", "The solution itself came to 0.80 W/(m K), as a mean over directions. That and the figures below may be far off, and count as no values. In our tests, crystals that were too anharmonic mostly came out at 0.4 to 0.9 times their measured conductivities, but CuI at 4 times. The force constants were fitted to the forces in 142 randomly displaced supercells, with Born charges found by perturbation theory with r²SCAN.", "By direction, the solution came to 0.89 W/(m K) along a, 0.83 along b and 0.65 along c, and its principal values are 0.59, 0.86 and 0.95. The lowest lies 27° from c.", "The heat capacity is 2.18 MJ/(m³ K). In displacements as large as classical thermal motion's, the cubic forces are 15% of the harmonic ones. The strongest bonds set that figure, which says little of a loosely held atom. Over all the modes, most of which carry little heat, the phonons' widths are on average 9.0% of their frequencies, and would be 3.3% without four-phonon scattering. Four-phonon collisions make 40% of the scattering of those that carry the heat.", "Half of the heat is carried by phonons below 72 cm⁻¹, and nine tenths below 423, in a spectrum that reaches 854. Half is carried by free paths of over 1.3 nm, in modes that hold 2.2% of the heat capacity. Half is carried by phonons that are faster than 1.6 km/s, and half by those that live longer than 1.1 ps. These medians follow whichever modes still carry the heat, so more scattering can raise them.", "By frequency, in steps of 100 cm⁻¹ from zero, the shares of the heat are 58, 16, 10, 6, 3, 1 and 4%, with 3% above 700. By branch, counted from the lowest at each wavevector, the first 6 carry 22, 10, 8, 8, 2 and 3%, and the other 84 together 47%.", "These are the 8 modes with the largest shares of the heat on this mesh of 175 wavevectors, each with its number of equivalent wavevectors, its frequency, speed and lifetime, and their joint share: branch 1 at q = (1/7, 0, 0), ×2, 18 cm⁻¹, 2.7 km/s, 23 ps, 8.1%; branch 1 at q = (1/7, 0, −1/5), ×2, 16 cm⁻¹, 1.9 km/s, 16 ps, 2.9%; branch 1 at q = (0, 0, 1/5), ×2, 14 cm⁻¹, 1.8 km/s, 18 ps, 2.8%; branch 1 at q = (2/7, 0, −1/5), ×2, 28 cm⁻¹, 2.2 km/s, 14 ps, 2.6%; branch 2 at q = (1/7, 0, 0), ×2, 23 cm⁻¹, 2.9 km/s, 5.2 ps, 2.2%; branch 1 at q = (1/7, −1/5, 0), ×2, 23 cm⁻¹, 2.4 km/s, 5.4 ps, 1.8%; branch 3 at q = (0, 0, 1/5), ×2, 25 cm⁻¹, 3.1 km/s, 3.5 ps, 1.6%; branch 4 at q = (0, 1/5, 0), ×2, 42 cm⁻¹, 3.7 km/s, 1.8 ps, 1.6%. The modes nearest Γ also stand for the longer waves that the mesh misses, so their shares, and those of the lowest frequencies, depend on the mesh. The four-phonon rates are sampled at random, so the lifetime and share of a mode that is scattered mostly that way can be far off.", "It would be 68% higher without four-phonon scattering, the same with one isotope of each element, and the same by relaxation times, which treat every collision as resisting the flow. Tunnelling between modes gives 57% of it, or 0.45 W/(m K), which is left out of the shares of the heat above. Our own correction for the longest sound waves, which phono3py's mesh samples poorly, gives 5% of the conductivity. In grains of 100 nm, whose walls scatter every phonon, it is 0.77 W/(m K), or 96% as much. That includes 0.45 W/(m K) of tunnelling, which was calculated again with the walls' scattering added to the modes' widths. Of the heat in those grains, tunnelling aside, half is carried below 82 cm⁻¹ and nine tenths below 456, and the lowest three branches carry 35%. With tunnelling, the conductivity within such a grain is 0.85 W/(m K) along a, 0.82 along b and 0.62 along c. Tunnelling isn't calculated again for the mean values without four-phonon scattering and with one isotope of each element, but is held at 0.45 W/(m K).", "By the fitted force constants, the lowest optical mode at Γ is 28 cm⁻¹, moving the atoms mostly along a, with 49% of its kinetic energy on As (23% on As1 and 19% on As4), 41% on O (33% on O2) and 10% on Y; and the lowest mode of the waves that double the cell, at q = (0, 0, 1/2), is 25 cm⁻¹, moving the atoms mostly along a, with 66% of its kinetic energy on As (35% on As1 and 31% on As4) and 32% on O (27% on O2). Under 40 cm⁻¹ the fit can be off by tens of cm⁻¹, and can hide a weak instability. A mode can be low because its atoms are heavy, so these shares needn't show which atom is held most loosely.", "At 300 K its phonons are strongly damped. Heat then also shifts their frequencies, which is left out, and can change the value by a third or more.", "A separate calculation of its harmonic spectrum, by frozen waves, found no imaginary mode at its own wavevectors."]}, "run_times": {"this_property": ["Drawing of randomly displaced supercells: 6 s on 4 vCPUs (AMD EPYC).", "r²SCAN single point, 146 runs: from 7 s (90 atoms, 4 k-points) to 72 s (150 atoms, 4 k-points) on 16 vCPUs, summing to 67 min.", "r²SCAN DFPT permittivity and Born charges with their ground state (30 atoms, 24 k-points, further k-points of its own for the field's response): 37 s on 16 vCPUs (Intel Xeon).", "phono3py and FourPhonon, phonon Boltzmann transport with three-phonon scattering and randomly sampled four-phonon processes, after a fit of force constants to given forces (30 atoms, 175 three-phonon q-points): 31 min on 32 vCPUs (Intel Xeon).", "Together these used 35 vCPU-hours."]}}